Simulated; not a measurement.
{"formula": "BaTi4O9", "space_group": "Pmmn", "property": "relaxed structure and formation energy", "method": {"name": "r²SCAN", "program": "dft", "known_error": "On oxides and halides in our tests, it missed measured formation enthalpies by 0.07 eV per atom and volumes by 1% on average. Its competing phases and elements may have used one too. Put on one zero, their energies agreed within 0.13 meV per atom in nine of ten, but about one magnetic run in fifty ended in another state."}, "notes": ["A learned potential took the relaxation's first steps, and DFT finished it. No distortion of lower symmetry was looked for, except any that an order of spins or orbitals brings, so the crystal may be unstable against one.", "The hull is built from a list of measured and predicted phases of these elements, in the same method. Most of those were relaxed by a learned potential and then loosely by DFT, which in a few left the potential's cell as it was.", "In our tests the cohesive energies of 22 transition metals missed by 0.4 eV per atom on average, and a compound carries its elements' errors in proportion.", "A label such as Ti1 counts that element's sites, in the structure's order.", "The formation energy is relative to bcc Ba, ω-Ti (lower in r²SCAN than its usual form) and O₂ molecules.", "Our list of phases has no other structure of this formula, so none was compared.", "In a wide-gap oxide of Ti, V, Nb, Ta, Mo or W, the gap in r²SCAN is typically 0 to 15% below the measured edge of absorption, by our tests."], "structure": {"origin_choice": 2, "cell": {"a": 3.786, "b": 14.571, "c": 6.323}, "sites": [["Ba", "2a", 0.25, 0.25, 0.2118], ["Ti", "4e", 0.25, 0.538, 0.695], ["Ti", "4e", 0.25, 0.6284, 0.248], ["O", "2b", 0.25, 0.75, 0.1604], ["O", "4e", 0.25, 0.0104, 0.3485], ["O", "4e", 0.25, 0.0994, 0.7593], ["O", "4e", 0.25, 0.5956, 0.938], ["O", "4e", 0.25, 0.6511, 0.5431]], "relaxed_in": "r²SCAN", "before_relaxation": {"source": "a calculated one from the Materials Project", "space_group": "Pmmn", "origin_choice": 2, "cell": {"a": 3.797, "b": 14.599, "c": 6.331}, "sites": [["Ba", "2a", 0.25, 0.25, 0.2123], ["Ti", "4e", 0.25, 0.5378, 0.6934], ["Ti", "4e", 0.25, 0.628, 0.2461], ["O", "2b", 0.25, 0.75, 0.1608], ["O", "4e", 0.25, 0.0104, 0.3493], ["O", "4e", 0.25, 0.0991, 0.7593], ["O", "4e", 0.25, 0.5957, 0.9381], ["O", "4e", 0.25, 0.6509, 0.5425]]}}, "values": {"formation_energy_eV_per_atom": -3.37, "energy_above_hull_meV_per_atom": 9, "cohesive_energy_eV_per_atom": 6.68, "band_gap_eV": 3.23, "gap_is_direct": false, "least_direct_gap_eV": 3.47, "density_g_per_cm3": 4.5, "volume_Å3_per_atom": 12.46, "magnetic_order": "none", "dimensions_of_bonding": 3, "is_polar": false, "nearest_neighbours_Å": {"Ti–O": 1.75, "Ba–O": 2.84}, "neighbours": {"Ba": "10 O (4 at 2.84, 2 at 3.02 and 4 at 3.09 Å) [4 more O at 3.60 to 3.61 Å]", "Ti1": "6 O (5 at 1.75 to 2.04 and 1 at 2.30 Å) [TiO₆ octahedron, uneven bonds, angles 78 to 107°]", "Ti2": "6 O at 1.86 to 2.12 Å [TiO₆ octahedron, uneven bonds, angles 78 to 102°]", "O1": "2 Ti at 1.86 Å (145° apart) and 2 Ba at 3.02 Å", "O2": "4 Ti (2 at 1.95, 1 at 2.12 and 1 at 2.30 Å)", "O3": "3 Ti (2 at 1.94 and 1 at 2.04 Å)", "O4": "2 Ti at 1.75 and 2.02 Å (165° apart) and 2 Ba at 3.09 Å", "O5": "2 Ti at 1.90 and 1.91 Å (110° apart) and 2 Ba at 2.84 Å"}, "shortest_distances_of_other_pairs_Å": {"Ti–Ti": 3.1, "Ba–Ti": 3.67, "Ba–Ba": 3.79}, "lowest_mixture_of_other_formulas": [{"formula": "Ba2Ti9O20", "space_group": "P-1", "share_of_atoms": 0.664, "formation_energy_eV_per_atom": -3.375, "structure_is_from": "the Materials Project"}, {"formula": "Ba4Ti13O30", "space_group": "Cmce", "share_of_atoms": 0.336, "formation_energy_eV_per_atom": -3.389, "structure_is_from": "the Materials Project"}], "energy_above_that_mixture_meV_per_atom": 9}, "measured": ["Measured: band gap 3.7 eV.", "Measured: density 4.55 g/cm³ (orthorhombic).", "Measured: density 4.55 g/cm³ (298 K).", "Measured: density 4.6 g/cm³ (pycnometric)."], "notes_on_the_results": {"notes": ["Through its 10 O, Ba shares faces with 2 Ba, edges with 8 Ti, and corners with 4 Ti. Through its 6 O, Ti1 shares edges with 2 Ba and 5 Ti, and corners with 3 Ti (Ti–O–Ti 151 to 165°). Through its 6 O, Ti2 shares edges with 2 Ba and 3 Ti, and corners with 2 Ba and 4 Ti (Ti–O–Ti 145 to 165°).", "The relaxed crystal is itself among the listed phases, one from the Materials Project, and the Materials Project or the COD lists a sample in its space group.", "No moments survive from a start with parallel spins.", "The band gap is indirect, from the zone-boundary point k = (0.5, 0.5, 0.5) to Γ. The least direct gap lies at Γ. Here k is in the reciprocal axes of the conventional cell."]}, "run_times": {"relaxation_and_ground_state": ["r²SCAN single point (28 atoms, 24 k-points, spin-polarised): 18 s on 4 vCPUs (AMD EPYC).", "r²SCAN single point (28 atoms, 112 k-points): 9 s on 16 vCPUs (AMD EPYC).", "r²SCAN relaxation (28 atoms, 24 k-points, 8 steps): 13 s on 16 vCPUs (AMD EPYC).", "r²SCAN single point with band energies, 2 runs (28 atoms, 24 k-points): 7 s (bands at 22 k-points) and 10 s (bands at 57 k-points) on 16 vCPUs (AMD EPYC).", "Together these used 12 vCPU-minutes."]}}